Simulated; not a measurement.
{"formula": "Cs4(HSeO4)2(H3AsO4)(SeO4)", "space_group": "P2_1", "property": "spin–orbit splittings at the band edges", "method": {"name": "r²SCAN with spin–orbit coupling", "program": "dft", "known_error": "In our tests on 11 semiconductors with no atom heavier than tellurium, r²SCAN's split-off energies were typically 5% under the measured ones (in Carrier and Wei, arXiv:cond-mat/0403409), while its gaps are usually too narrow, and its spin splittings have had only one test against measurement (Sakano et al., arXiv:1205.3005)."}, "notes": ["The bands, and so the gap, were made self-consistent with spin–orbit coupling, with no atom moved.", "The remaining notes are on the crystal's structure and ground state.", "The gap in r²SCAN is typically 20 to 30% too narrow, by our tests."], "caution": "The crystal's structure or ground state is in some doubt; see the notes after the results.", "structure": {"cell": {"a": 5.938, "b": 13.9, "c": 11.968, "beta": 96.19}, "sites": [["Cs", "2a", 0.2058, 0, 0.4074], ["Cs", "2a", 0.2231, 0.2565, 0.1364], ["Cs", "2a", 0.2835, 0.0174, 0.8626], ["Cs", "2a", 0.2924, 0.2786, 0.5841], ["H", "2a", 0.1297, 0.6782, 0.3231], ["H", "2a", 0.1096, 0.9192, 0.0887], ["H", "2a", 0.2301, 0.6428, 0.0203], ["H", "2a", 0.3678, 0.6028, 0.6838], ["H", "2a", 0.404, 0.3257, 0.8924], ["As", "2a", 0.2533, 0.7696, 0.1426], ["Se", "2a", 0.2251, 0.7544, 0.6487], ["Se", "2a", 0.2468, 0.5099, 0.8683], ["Se", "2a", 0.2723, 0.5262, 0.3579], ["O", "2a", 0.0207, 0.2014, 0.3574], ["O", "2a", 0.0324, 0.0153, 0.1331], ["O", "2a", 0.0666, 0.6174, 0.3537], ["O", "2a", 0.1431, 0.6648, 0.0853], ["O", "2a", 0.184, 0.7831, 0.2708], ["O", "2a", 0.1574, 0.858, 0.0499], ["O", "2a", 0.2063, 0.4606, 0.2468], ["O", "2a", 0.2448, 0.4719, 0.4755], ["O", "2a", 0.2858, 0.8133, 0.7653], ["O", "2a", 0.2643, 0.8146, 0.5365], ["O", "2a", 0.3411, 0.4182, 0.9475], ["O", "2a", 0.3152, 0.4974, 0.7394], ["O", "2a", 0.3593, 0.6097, 0.9243], ["O", "2a", 0.4279, 0.6622, 0.6493], ["O", "2a", 0.4589, 0.2612, 0.8641], ["O", "2a", 0.4851, 0.0808, 0.6441]], "relaxed_in": "r²SCAN", "starting_structure": "a calculated one from the Materials Project"}, "values": {"r²SCAN_gap_without_the_coupling_eV": 4.59, "r²SCAN_gap_with_the_coupling_eV": 4.59, "valence_top_at": "Γ", "conduction_bottom_at": "Γ", "valence_spin_splitting_meV": 0, "valence_spin_splitting_coefficient_α_eV_Å": "under 0.05", "conduction_spin_splitting_meV": 0, "conduction_spin_splitting_coefficient_α_eV_Å": "under 0.05"}, "ground_state": {"method": "r²SCAN", "program": "dft", "energy_above_hull_meV_per_atom": 0, "magnetic_order": "none"}, "notes_on_the_results": {"notes": ["Without the coupling, neither edge is a threefold level that lies clear of the other bands, so no split-off energy is given.", "Spins at the valence edge: the band's two branches lie within 1 meV of each other. Near Γ they have no splitting that is linear in k, or one with a coefficient under 0.05 eV Å. The fit gives about 0.010, which is too small to be resolved here.", "Spins at the conduction edge: the band's two branches lie within 1 meV of each other. Near Γ they have no splitting that is linear in k, or one with a coefficient under 0.05 eV Å.", "The remaining notes are on the crystal's structure and ground state.", "The crystal's relaxation moved far from the starting structure."]}, "run_times": {"this_property": ["r²SCAN+SOC single point with band energies (58 atoms, 12 k-points, with a search for the band edges over many further k-points): 7.5 min on 16 vCPUs (AMD EPYC)."]}}